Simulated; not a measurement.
{"material": "amorphous B₅₅N₂₃H₂₂ at 2.413 g/cm³", "nominal_atomic_percent": {"B": 55.0, "H": 22.0, "N": 23.0}, "how_its_cells_were_made": "Learned potentials (NEPs) cooled 6 melts of about 118 atoms (starting temperature 3400 to 3900 K) at 7.4 to 130 K/ps, at the stated density. Of several coolings of each, the amorphous one of lowest energy was annealed by the learned potential PET-MAD. The amorphous ones were 6 from NEP89. VASP, in r²SCAN+rVV10 without spin, then relaxed each glass's atoms at 0 K. Springs hindered gas molecules from forming while it was hot. The density is an input. So fast a quench leaves far more dangling bonds than a real film has, and the composition may really crystallise or unmix.", "cells": 6, "density": {"method": "It's an input.", "g_per_cm3": 2.41}, "pressure": {"method": "The static pressure at that density, in r²SCAN+rVV10 by our DFT code.", "known_error": "It was within 1.5 GPa of VASP's in 19 films. It depends on the quench, and isn't a prediction of a deposited film's stress.", "gpa": 9.2}, "thermal_conductivity": {"method": "Calculated by the harmonic theory of Allen and Feldman, in r²SCAN+rVV10 without spin, by our plane-wave PAW DFT code. That relaxed each cell's atoms again at its volume, to 0.003 eV/Å, and found its force constants by perturbation theory, at 500 eV and the k-point (¼, ¼, ¼). They were interpolated to 4×4×4 wavevectors, with the long-ranged forces of the Born charges. Those forces are left out in cells 4 and 6, and the levels there are smeared by 0.05 eV. A mode's diffusivity sums its couplings to the others by the heat flux, and we gave that sum's delta function a Gaussian's standard deviation of 2.2 to 2.3 meV, which is four spacings of the lower half of the modes. The modes have Bose–Einstein statistics, and the structure is frozen at every temperature. Anharmonicity, the long free paths of sound waves, any electrons' heat and a film's interfaces are left out.", "known_error": "It failed its check, and can read far too low. For 17 films of silicon nitride, silicon and carbon at room temperature, it gave a median 0.7 of the measured value, and 0.4 to 1.0 for eight in ten. It told them apart no better than one constant does. Hydrogenated silicon came out at a third of the measured value, and a bulk diamond-like carbon at under a tenth. Three carbon films read 0.8 to 1.5 at room temperature, and 0.4 to 0.9 at 100 K.", "numerical_tests": "In tests on ten networks' cells, more k-points moved the value at 300 K by 1% or less, and the Born charges' forces by up to 3%. Twice the atoms raised silicon's by 11%. VASP's force constants, with our own sum, agreed within about 1% in one cell.", "cautions": ["Some of these results are doubtful; see the notes after them."], "at_300_k_w_per_m_k": 1.61, "its_standard_error_over_the_cells": 0.06, "by_cell_at_300_k_w_per_m_k": {"1": 1.68, "2": 1.4, "3": 1.44, "4": 1.76, "5": 1.62, "6": 1.76}, "thermal_diffusivity_at_300_k_mm2_per_s": 0.672, "by_temperature_w_per_m_k": {"100 K": 0.443, "150 K": 0.786, "200 K": 1.11, "250 K": 1.38, "300 K": 1.61, "400 K": 1.94, "500 K": 2.15, "600 K": 2.28}, "notes_on_the_results": {"cautions": ["In cells 1, 3, 4 and 6, halving or doubling the Gaussian changes the value at 300 K by 10 to 12%.", "In every cell, halving or doubling the Gaussian changes the value at 100 K by 16 to 33%.", "Cell 4: Its response to a field was very uneven, or off by over 10% by the program's estimate, so it was run again without the field."]}}, "minimum_thermal_conductivity": {"method": "Cahill and Pohl's formula, for comparison, with the speeds of sound from Voigt's averages of VASP's r²SCAN+rVV10 elastic constants. For those a learned potential proposed how the ions follow a strain.", "known_error": "For 17 films, the value at 300 K was a median 0.75 of the measured one, and 0.55 to 1.5 for eight in ten. It told them apart no better than one constant does.", "longitudinal_and_transverse_speeds_km_per_s": [12.4, 7.45], "at_300_k_w_per_m_k": 2.0, "at_high_temperature_w_per_m_k": 4.4}, "thermodynamics": {"method": "Our harmonic sums over the same r²SCAN+rVV10 modes of our DFT code, at constant volume.", "known_error": "They weren't checked against measurements. They leave out anharmonicity, expansion, the glass transition and the configurational entropy.", "heat_capacity_j_per_g_k": {"100 K": 0.139, "150 K": 0.326, "200 K": 0.547, "250 K": 0.775, "300 K": 0.991, "400 K": 1.36, "500 K": 1.63, "600 K": 1.83}, "vibrational_entropy_at_300_k_j_per_k_and_mole_of_atoms": 5.4, "zero_point_energy_mev_per_atom": 174.0}, "vibrations": {"method": "Our sums over the same harmonic r²SCAN+rVV10 modes and Allen–Feldman diffusivities of our DFT code, with the cells pooled. A participation ratio is 1 where all atoms share a mode's energy equally.", "known_error": "They weren't checked against measurements. In four cells of various glasses, VASP's wavenumbers agreed within about 5 cm⁻¹ (root mean square). So small a cell describes the lowest band poorly, and overstates a localised mode's participation ratio.", "columns": ["per cent of the modes", "their mean diffusivity in mm²/s", "per cent of the conductivity at 300 K", "their mean participation ratio at Γ", "per cent of the infrared intensity at Γ, by the Born charges of cells 1, 2, 3 and 5"], "by_wavenumber_per_cm": {"0 to 200": [2.4, 2.147, 19.5, 0.3, 0.5], "200 to 400": [11.2, 0.888, 33.1, 0.38, 3.1], "400 to 600": [16.7, 0.628, 26.5, 0.42, 5.0], "600 to 800": [18.1, 0.456, 14.2, 0.4, 7.8], "800 to 1000": [17.5, 0.275, 5.1, 0.31, 13.7], "1000 to 1200": [15.0, 0.153, 1.4, 0.23, 21.4], "1200 to 1400": [9.1, 0.112, 0.3, 0.13, 19.9], "1400 to 1600": [2.3, 0.048, 0.0, 0.04, 10.3], "1600 to 1800": [0.4, 0.015, 0.0, 0.02, 0.9], "1800 to 2000": [0.2, 0.004, 0.0, 0.01, 0.8], "2000 to 2200": [0.8, 0.007, 0.0, 0.01, 3.0], "2200 to 2400": [0.4, 0.001, 0.0, 0.01, 1.1], "2400 to 2600": [0.6, 0.008, 0.0, 0.01, 2.5], "2600 to 2800": [2.1, 0.002, 0.0, 0.01, 3.5], "2800 to 3000": [0.4, 0.001, 0.0, 0.01, 0.7], "3000 to 3200": [0.3, 0.001, 0.0, 0.01, 1.1], "3200 to 3400": [1.5, 0.001, 0.0, 0.01, 3.3], "3400 to 3600": [0.8, 0.001, 0.0, 0.01, 0.9], "3600 to 3800": [0.1, 0.0, 0.0, 0.01, 0.5]}}, "dielectric_response": {"method": "Perturbation theory in r²SCAN+rVV10 by our DFT code, on a shifted 2×2×2 mesh, with the ions' part from the harmonic modes at Γ. One soft mode can dominate that part in a cell, so these are medians over cells 1, 2, 3 and 5.", "known_error": "These weren't checked against measurements, and defect levels in a quenched cell's gap can inflate them. In 16 cells the electronic constant was a median 7% above that of a method in VASP, and the static one 11%.", "electronic_dielectric_constant": 7.02, "static_dielectric_constant": 10.2, "mean_born_charges_e": {"B": 0.89, "H": 0.0, "N": -2.13}}, "run_times": ["r²SCAN+rVV10 relaxation, perturbation theory with a field and Allen–Feldman sums in our DFT code, 5 runs (118 to 120 atoms): 442 to 505 s each on 16 vCPUs (AMD EPYC).", "r²SCAN+rVV10 relaxation, perturbation theory and Allen–Feldman sums in our DFT code, 2 runs (118 to 120 atoms): 329 to 367 s each on 16 vCPUs (AMD EPYC)."]}